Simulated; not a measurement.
{"title": "PH₃(g) → PH₂* + H*, at an adatom and the nearest rest atom (bare Al and bare N) on AlN(000-1)-2×2 with Al adatoms", "sort": "dissociative adsorption", "process": "epitaxy on AlN from the vapour, or its doping, pretreatment or contamination", "equation": "PH₃(g) → PH₂* + H*", "surface": "AlN(000-1)-2×2 with Al adatoms: the face that ends in N, with one adatom over a hollow and one rest atom in each 2×2 unit. It is clean. The site is an adatom and the nearest rest atom (Al and N), which are bare. In the equation, * marks a group on the surface.", "molecules": ["phosphine"], "series": [{"series": "dissociative adsorption, as the reaction changes (crystal: AlN; face: (000-1)-2×2 with metal adatoms; cover of the other sites: none; at an adatom and the nearest rest atom (bare Al and bare N))", "what_changes": "the reaction", "here": "PH₃(g) → PH₂* + H*"}, {"series": "dissociative adsorption, as the crystal changes (reaction: PH₃(g) → PH₂* + H*; face: (000-1)-2×2 with metal adatoms; cover of the other sites: none; site: an adatom and the nearest rest atom)", "what_changes": "the crystal", "here": "AlN, at an adatom and the nearest rest atom (bare Al and bare N)"}, {"series": "dissociative adsorption, as the face changes (reaction: PH₃(g) → PH₂* + H*; crystal: AlN; cover of the other sites: none)", "what_changes": "the face", "here": "(000-1)-2×2 with metal adatoms, at an adatom and the nearest rest atom (bare Al and bare N)"}], "method": {"slab": "The slab has 8 atomic layers, and was built at the bulk's r²SCAN+rVV10 lattice constants. Its lowest two layers are held, as is the underside's ending of H on three dangling bonds in four and NH₃ on the fourth. The top's reconstruction and cover were chosen, and weren't tested against others. For this record DFT relaxed all but the 45 held atoms of the slab's 120 (Al₅₁N₅₁H₁₈), in a periodic cell of 10.75 by 10.75 Å at 120° (1.00 nm²) that is 27.5 Å high.", "dft": "Plane-wave PAW DFT in our DFT code, with a cutoff of 510 eV (around which the plane waves fade out), a 2×2 mesh of k-points shifted from Γ by 0.5 and 0.5 of a step, Gaussian smearing of 0.02 eV and a dipole correction. Each gas is one molecule in a box, at the same cutoff. Structures were converged on r²SCAN+rVV10's own forces, to 0.03 eV/Å unless a doubt says otherwise, by our optimiser, in which a learned potential only chooses the next point. Each energy is then a single point with a search for lower electronic states, magnetic ones included. The values in HSE06-D3(BJ), rev-vdW-DF2, RPBE and ωB97M-V are such single points on r²SCAN+rVV10's structures, and not those methods' own minima or saddles. RPBE has no dispersion term, so can put a state that dispersion binds, as it does a large adsorbed molecule, far too high.", "search": "Paths were searched with the potential PET-MAD (PET-MAD-S 1.6, learned from r²SCAN without spin), with D3(BJ) added. From 2 choices of reacting atoms it relaxed 96 poses with the bonds half made, tried to climb from 3 of them to saddles, and drove the bonds from 10 other starts, and found 9 paths, repeats included. The choices were of these sorts: PH₂ goes to the Al adatom and H to the N rest atom; PH₂ goes to the N rest atom and H to the Al adatom. One of the lowest paths was then tried in DFT. A lower path, or another reaction altogether, may exist. Any barrier between the gas and the path's start wasn't searched for in DFT.", "zero_point_terms": "They are harmonic, from the vibrations of 12 atoms at and around the reacting bonds, with all the others held. Each is for r²SCAN+rVV10's own states, and needn't suit a method whose value is between others."}, "known_errors": ["This sort of step missed our check against measurements. Against 3 measured activation energies of hydrides' and HCl's sticking on Si(001) and Ge(001), with zero-point terms added and the lowest of our mechanisms for each, r²SCAN+rVV10 was off by 0.33 eV on average (98% of their mean size), and too low in each. On the same structures the error was 0.26 eV (77%) in HSE06-D3(BJ), 0.21 eV (62%) in rev-vdW-DF2, 0.19 eV (57%) in RPBE. An apparent activation energy of sticking is only a rough measure of the saddle's energy from the gas.", "In 94 random steps of this kind, a second search with two to four times the tries found a path more than 0.1 eV lower, or one with no barrier, in 6, where barriers averaged 1.0 eV. Six slower ones hadn't ended, and neither search can find a mechanism that wasn't among its routes.", "On our structures, mostly of non-metals, VASP's single points repeated 133 of r²SCAN+rVV10's barriers to 0.008 eV on average (1% of their mean size), and 159 reaction energies to 0.012 eV (1%). A finer k-mesh moved such values by under 0.01 eV on average (under 1%), and by 0.17 eV at most.", "Energies are electronic ones, extrapolated to no smearing, with no zero-point, thermal or entropy terms and no spin–orbit coupling. They hold for this slab and coverage, and the slab's size wasn't varied for this case."], "reacting_bonds": {"site_and_mechanism": "PH₂ goes to the Al adatom and H to the N rest atom", "bonds_to_form": ["P121–Al119", "H122–N4"], "bonds_to_break": ["P121–H122"]}, "outcome": "No barrier was found along this path. DFT followed it downhill to the reacted state. It starts 0.26 eV below the reactants apart, with the gas's nearest atom 3.4 Å from one of the surface's. That took a rough scan of the bonds' lengths out of a shallow minimum, which rose by no more than 0.01 eV. The gas can also stay whole, as the adsorbed complex, and the barrier from that is unknown.", "values": [{"quantity": "barrier from the path's start to its end", "definition": "No saddle was found, in r²SCAN+rVV10. The other methods didn't test that.", "eV": {"r²SCAN+rVV10": 0.0}}, {"quantity": "adsorption energy", "definition": "The energy of the adsorbed complex less that of the reactants apart. It's negative where the gas binds, before it reacts. Only places near the reacting sites were searched.", "eV": {"r²SCAN+rVV10": -1.18, "HSE06-D3(BJ)": -1.32, "rev-vdW-DF2": -1.05, "RPBE": -0.67, "ωB97M-V": -1.08}, "agreement": "The slab's 4 methods with dispersion agree on the sign, and span 0.27 eV, or 23% of r²SCAN+rVV10's value. RPBE, without dispersion, has the same sign as r²SCAN+rVV10.", "zero_point_term_to_add_eV": {"r²SCAN+rVV10": 0.07}}, {"quantity": "reaction energy", "definition": "The energy of the path's end less that of the reactants apart. It's negative where the step releases energy. The product is the minimum in which this path ends, and may not be the lowest.", "eV": {"r²SCAN+rVV10": -3.02, "HSE06-D3(BJ)": -3.24, "rev-vdW-DF2": -2.81, "RPBE": -2.64, "ωB97M-V": -3.08}, "agreement": "The slab's 4 methods with dispersion agree on the sign, and span 0.43 eV, or 14% of r²SCAN+rVV10's value. RPBE, without dispersion, has the same sign as r²SCAN+rVV10.", "zero_point_term_to_add_eV": {"r²SCAN+rVV10": 0.12}}], "states": {"about": "All of these are r²SCAN+rVV10's, unless a key names another method. An atom's number is its place in the cell, and a bonded neighbour is any atom within about 1.3 times the sum of the covalent radii, which at a saddle can be a mere contact. Energies count from the surface before the step, with any arriving gas far away. Stiff vibrations are the harmonic ones above 1300 cm⁻¹, of the atoms around the reacting bonds alone. A slab's gap and edges are those of the whole thin slab at its k-points, surface states and underside included, so they aren't the material's own. Those points omit Γ, so they can overstate even the slab's gap, and serve only to compare states. Where a molecule has no bound empty level, its LUMO is a state of its box. The dipole is the whole cell's, and is positive where its positive end is on top.", "in_order": [{"state": "the surface before the step", "is": "a minimum", "bonded_neighbours_Å": {"N4": "Al16 1.78, Al18 1.78, Al13 1.78", "Al119": "N10 1.86, N5 1.86, N8 1.86"}, "bader_charges_e": {"N4": -2.45, "Al119": 2.3}, "gap_eV": {"r²SCAN+rVV10": 1.77, "HSE06-D3(BJ)": 2.37}, "band_edges_from_the_vacuum_eV": {"r²SCAN+rVV10": {"highest_filled": -4.38, "lowest_empty": -2.61}, "HSE06-D3(BJ)": {"highest_filled": -4.71, "lowest_empty": -2.34}}, "dipole_e_Å": 0.97}, {"state": "the arriving gas", "is": "a molecule of PH₃", "lengths_Å": {"P121–H122": 1.42}, "stiff_vibrations_per_cm": [2395, 2403, 2405], "bonded_neighbours_Å": {"P121": "H122 1.42, H123 1.42, H124 1.42", "H122": "P121 1.42"}, "bader_charges_e": {"P121": 1.52, "H122": -0.51}, "homo_lumo_gap_eV": {"r²SCAN+rVV10": 6.77, "HSE06-D3(BJ)": 6.92}}, {"state": "the adsorbed complex", "is": "a minimum off the path, the lowest that was found with the gas whole, which may lie at another site", "energy_eV": -1.18, "lengths_Å": {"P121–H122": 1.44, "P121–Al118": 2.42, "H122–N4": 2.19}, "stiff_vibrations_per_cm": [2082, 2426, 2459], "bonded_neighbours_Å": {"N4": "Al13 1.79, Al18 1.79, Al16 1.80", "Al118": "N3 1.88, N6 1.89, N2 1.90, P121 2.42", "P121": "H124 1.41, H123 1.41, H122 1.44, Al118 2.42", "H122": "P121 1.44"}, "bader_charges_e": {"N4": -2.41, "Al118": 2.42, "P121": 1.27, "H122": -0.32, "sum over the atoms from the gas": -0.07}, "gap_eV": {"r²SCAN+rVV10": 1.68, "HSE06-D3(BJ)": 2.29}, "dipole_e_Å": 1.27, "other_bonds_since_the_reactants": "Al118–P121 formed"}, {"state": "the path's start", "is": "no minimum, but the point from which DFT's free relaxation began, as the potential's search placed it", "energy_eV": -0.26, "lengths_Å": {"P121–Al119": 3.94, "H122–N4": 3.43, "P121–H122": 1.42}}, {"state": "the path's end", "is": "a minimum", "energy_eV": -3.02, "lengths_Å": {"P121–Al119": 2.33, "H122–N4": 1.02, "P121–H122": 4.14}, "stiff_vibrations_per_cm": [2370, 2378, 3446], "bonded_neighbours_Å": {"N4": "H122 1.02, Al16 1.86, Al13 1.86, Al18 1.89", "Al119": "N10 1.96, N8 1.99, N5 1.99, P121 2.33", "P121": "H123 1.42, H124 1.42, Al119 2.33", "H122": "N4 1.02"}, "bader_charges_e": {"N4": -2.06, "Al119": 2.38, "P121": 0.25, "H122": 0.37, "sum over the atoms from the gas": -0.38}, "gap_eV": {"r²SCAN+rVV10": 1.79, "HSE06-D3(BJ)": 2.47}, "dipole_e_Å": 0.45}]}, "structures": {"about": "Positions in Å of the reacting groups and the atoms that hold them, with the vacuum along +z. The slab is periodic in its plane, so two bonded atoms may be printed a cell apart. The minima and saddles are r²SCAN+rVV10's.", "the path's start": "N4 4.49 1.54 16.25; N5 1.86 3.20 16.44; N8 4.36 4.64 16.44; N10 1.86 6.08 16.45; Al13 3.65 0.09 15.68; Al16 6.17 1.54 15.68; Al18 3.64 3.00 15.68; Al119 2.70 4.63 17.27; P121 3.82 2.46 20.36; H122 4.47 1.41 19.68; H123 3.04 1.60 21.18; H124 4.84 2.59 21.35", "the path's end": "N4 4.47 1.57 16.26; N5 1.86 3.21 16.42; N8 4.36 4.65 16.42; N10 1.86 6.09 16.43; Al13 3.60 0.04 15.65; Al16 6.22 1.56 15.65; Al18 3.58 3.12 15.66; Al119 2.68 4.67 17.49; P121 2.82 4.42 19.81; H122 4.46 1.59 17.28; H123 1.45 4.74 20.00; H124 3.24 5.77 20.00"}, "run_times": ["relaxations with the learned potential PET-MAD and D3(BJ) (120 atoms): 26 s on 8 vCPUs (Intel Xeon).", "search for the step's paths with the learned potential PET-MAD and D3(BJ) (124 atoms): 2,370 s on 16 vCPUs (Intel Xeon).", "r²SCAN+rVV10 relaxation in our DFT code, with the learned potential PET-MAD choosing the steps, 4 runs (120 to 124 atoms): 33 to 246 s each on 16 vCPUs (AMD EPYC, Intel Xeon).", "r²SCAN+rVV10 single point in our DFT code, with a search for lower electronic states, 6 runs (120 to 124 atoms): 56 to 158 s each on 16 vCPUs (AMD EPYC, Intel Xeon).", "r²SCAN+rVV10 relaxation of a molecule in our DFT code, with the learned potential PET-MAD choosing the steps, 2 runs (4 atoms): 12 to 22 s each on 8 vCPUs (AMD EPYC).", "r²SCAN+rVV10 single point of a molecule in our DFT code, with a search for lower electronic states (4 atoms): 16 s on 8 vCPUs (AMD EPYC).", "r²SCAN+rVV10 search for saddles and their ends in our DFT code, with the learned potential PET-MAD choosing the steps (124 atoms): 286 s on 16 vCPUs (Intel Xeon).", "rev-vdW-DF2 single point of a molecule in our DFT code, with a search for lower electronic states (4 atoms): 9 s on 8 vCPUs (AMD EPYC).", "RPBE single point of a molecule in our DFT code, with a search for lower electronic states (4 atoms): 6 s on 8 vCPUs (AMD EPYC).", "HSE06-D3(BJ) single point of a molecule in our DFT code, with a search for lower electronic states (4 atoms): 10 s on 8 vCPUs (AMD EPYC).", "ωB97M-V single point of a molecule in our DFT code, with a search for lower electronic states (4 atoms): 29 s on 8 vCPUs (AMD EPYC).", "rev-vdW-DF2 single point in our DFT code, with a search for lower electronic states (120 atoms): 41 s on 16 vCPUs (AMD EPYC).", "RPBE single point in our DFT code, with a search for lower electronic states (120 atoms): 44 s on 16 vCPUs (AMD EPYC).", "HSE06-D3(BJ) single point in our DFT code, with a search for lower electronic states (120 atoms): 15 s on one H200.", "ωB97M-V single point in our DFT code, with a search for lower electronic states (120 atoms): 41 s on one H200.", "rev-vdW-DF2 single points on 2 structures in our DFT code, with a search for lower electronic states (124 atoms): 188 s on 16 vCPUs (Intel Xeon).", "RPBE single points on 2 structures in our DFT code, with a search for lower electronic states (124 atoms): 258 s on 16 vCPUs (Intel Xeon).", "HSE06-D3(BJ) single points on 2 structures in our DFT code, with a search for lower electronic states (124 atoms): 36 s on one H100.", "ωB97M-V single points on 2 structures in our DFT code, with a search for lower electronic states (124 atoms): 70 s on one H100.", "r²SCAN+rVV10 force constants by finite differences in our DFT code, 3 runs (120 to 124 atoms): 282 to 1,157 s each on 16 vCPUs (AMD EPYC, Intel Xeon).", "r²SCAN+rVV10 force constants by finite differences in our DFT code (4 atoms): 36 s on 8 vCPUs (AMD EPYC)."]}